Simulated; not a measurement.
{"material": "amorphous SiO₂/largely crystalline HfO₂ with an oxide layer of 75% Ba and 25% Nb", "family": "dipole layers between amorphous silica and largely crystalline hafnia", "design": {"dopant": "Nb", "codopant": "Ba", "share": 75}, "added_cations_1e14_per_cm2": {"Ba": 5.44, "Nb": 1.81}, "method": "Learned potentials made this structure. NEP89 quenched the two films, and PET-MAD relaxed them, and then, with every mass set to 25 u, melted the middle of the stack at 5000 K, held it at 3200 K for 4.5 ps, cooled it to 1400 K in 9 ps and then to 100 K, and relaxed it. r²SCAN at 500 eV (PAW, Γ point, dipole correction) then relaxed it for up to 12 steps, towards 0.12 eV/Å. Atoms tagged 0 stayed where the potentials put them, and those tagged 2 moved as one body. The undoped stacks' and crystalline oxides' values were calculated beforehand in the DFT code, with the same PAW files. A threshold shift is the vacuum step of a blank, which is the same stack with a layer of HfO₂, less this stack's.", "check_against_measurements": "This method missed its check: for six elements, differences between mean shifts were 0.32 V off, where 0.25 was allowed and predicting no change gives 0.44. That supports a large change's direction, and not its size. The other quantities are unchecked. No measured shift was compared for Ba. No measured shift was compared for Nb.", "limits": "There is no silicon channel, gate metal or fixed charge, and the layer was put at the interface by hand. The potentials have no explicit long-range electrostatics. PET-MAD's energies favour large dipoles more than r²SCAN's do, so it probably exaggerates differences between layers. The slab's free faces can set its gap. The melt's height is fixed by an assumed volume for each oxide, which the added thickness mostly repeats.", "note": "This is one small glass. Its step scatters from glass to glass by 0.6 to 1.2 V, depending on the layer, so only the mean of many is a prediction. A state's shares are as the DFT code divides it among the atoms, and another division would give other shares.", "zero_of_the_shifts": "The blank only adds HfO₂ to HfO₂, which should shift nothing, yet its vacuum step lies 0.26 ± 0.05 V from that of the stack with no layer, for an unknown cause. So the zero of these shifts is unsure by about that much, and those from the blank were mostly more negative than the measured ones.", "threshold_shift_of_all_cells_V": {"mean": -1.18, "standard_error": 0.075, "cells": 127, "mean_from_the_stack_with_no_layer": -0.92}, "r2SCAN": {"vacuum_step_hafnia_less_silica_eV": -0.763, "slab_gap_eV": 3.541, "highest_filled_state_shares": {"Si": 0.0, "O": 0.9, "Hf": 0.04, "Ba": 0.05, "Nb": 0.0}, "lowest_empty_state_shares": {"Si": 0.0, "O": 0.33, "Hf": 0.07, "Ba": 0.0, "Nb": 0.6}, "threshold_shift_V": -0.853, "largest_force_left_eV_per_angstrom": 0.716, "dopants": {"Ba": {"effective_coordination_number": 5.77, "oxygen_bond_angstrom": 2.719, "share_of_its_oxygens_on_Si": 0.44, "share_of_its_oxygens_on_Hf": 0.52}, "Nb": {"effective_coordination_number": 5.09, "oxygen_bond_angstrom": 1.968, "share_of_its_oxygens_on_Si": 0.25, "share_of_its_oxygens_on_Hf": 0.67}}, "Si_O_Si_bridges": 44, "oxygens_on_one_Si": 8, "O_O_bonds": 0}, "structure_from_the_learned_potentials": {"cell_angstrom": [10.5, 10.5, 30.0], "elements": "Si O Si O O O O O O Si O O O O Si Si O Si O Si O O O O Si O Si Si O O Si O O Si Si Si O O O Si O Si O O O Si Si Si Si O O O O O O O O O O O Si Si O O Si O O Si O O O O Hf O O O O O O O O O O O Hf Hf Hf O Hf O O O O O Hf Hf O O Hf O Hf O O O Hf O O O O Hf Hf O O Hf O O O O Hf Hf O O Hf Hf O O Hf O O Hf O O O Hf Hf O O O Hf O Hf O Hf O O O Ba O O O O Ba O Ba Ba Ba O Ba Nb O O O Nb", "tags": "1110101011001010111000011000011000001001101011011110011011100010000111001111212221121112122211122121222212112221222121112112111221111221122122221111111111111111111", "positions_angstrom": [[6.269, 3.518, 11.315], [1.48, 1.306, 12.79], [4.11, 9.643, 11.836], [9.895, 1.526, 6.327], [8.065, 2.912, 14.855], [2.95, 8.216, 5.605], [3.486, 8.999, 13.137], [3.954, 6.67, 9.03], [9.734, 2.742, 12.754], [10.366, 1.286, 12.326], [7.539, 0.433, 5.558], [5.524, 9.154, 5.53], [1.25, 6.86, 12.022], [8.316, 4.594, 7.97], [6.778, 8.854, 10.876], [4.426, 3.384, 8.853], [6.166, 2.499, 12.546], [7.215, 4.496, 9.057], [2.175, 2.492, 10.538], [0.412, 2.685, 6.87], [1.203, 8.597, 7.516], [1.874, 0.763, 8.494], [1.94, 2.366, 6.454], [7.283, 5.969, 9.702], [7.83, 6.09, 11.197], [10.326, 4.081, 6.305], [7.068, 9.426, 6.0], [8.041, 10.284, 8.6], [0.317, 2.795, 8.499], [5.944, 8.146, 9.714], [5.023, 2.549, 13.75], [9.375, 7.399, 7.55], [2.1, 6.208, 7.099], [9.219, 7.242, 5.933], [4.06, 9.236, 6.259], [2.875, 1.327, 7.304], [3.556, 2.888, 13.001], [3.12, 4.274, 8.524], [8.546, 5.795, 5.608], [9.476, 3.51, 14.208], [5.768, 9.549, 11.918], [1.636, 7.568, 6.326], [7.597, 7.661, 11.674], [5.764, 4.244, 8.499], [7.443, 3.342, 10.2], [2.754, 1.91, 11.955], [8.265, 1.59, 6.435], [4.418, 8.193, 9.235], [0.451, 6.622, 10.672], [4.819, 3.316, 10.498], [7.712, 9.977, 10.156], [0.289, 7.352, 5.4], [3.415, 0.221, 6.26], [9.464, 5.934, 11.172], [3.616, 8.905, 10.446], [9.588, 9.929, 8.264], [8.844, 5.072, 14.043], [6.779, 5.013, 11.971], [9.622, 0.082, 13.065], [7.849, 1.303, 8.014], [10.303, 8.498, 8.314], [2.657, 5.803, 8.574], [1.382, 5.829, 9.592], [7.112, 9.356, 7.632], [8.732, 4.411, 6.426], [4.313, 8.902, 7.811], [8.168, 8.371, 5.399], [1.047, 1.775, 9.554], [3.773, 0.708, 11.629], [10.471, 7.988, 9.856], [4.19, 2.051, 7.95], [7.878, 3.098, 5.934], [4.177, 10.063, 19.261], [0.242, 3.424, 15.148], [0.646, 6.498, 20.811], [8.019, 9.727, 17.402], [0.684, 4.368, 24.6], [7.492, 3.379, 20.665], [4.186, 4.368, 24.6], [0.685, 9.617, 24.601], [9.437, 1.959, 22.591], [4.199, 0.85, 20.936], [2.938, 6.422, 18.657], [7.686, 9.616, 24.6], [2.258, 7.876, 17.306], [4.249, 4.775, 19.316], [5.941, 7.518, 20.485], [4.187, 9.617, 24.601], [2.518, 7.284, 20.498], [5.936, 9.934, 22.781], [5.934, 1.961, 22.591], [9.437, 9.934, 22.78], [5.968, 8.976, 19.031], [6.262, 6.395, 14.493], [9.507, 8.187, 17.214], [2.435, 8.466, 24.172], [4.182, 7.177, 24.538], [8.632, 8.099, 15.512], [9.437, 3.217, 24.173], [8.662, 6.722, 18.546], [4.186, 5.802, 23.07], [7.688, 4.367, 24.601], [7.688, 7.175, 24.541], [4.187, 1.927, 24.548], [9.266, 7.298, 20.446], [2.436, 4.686, 22.782], [4.172, 8.563, 20.685], [2.024, 8.851, 19.377], [9.437, 4.681, 22.778], [5.936, 3.216, 24.174], [9.437, 8.466, 24.172], [7.63, 0.92, 20.958], [0.686, 7.175, 24.545], [4.188, 0.555, 23.075], [2.43, 7.212, 22.587], [4.155, 6.011, 20.962], [0.687, 1.926, 24.547], [2.479, 0.933, 18.874], [7.532, 4.893, 18.941], [0.691, 10.421, 19.051], [2.438, 1.964, 22.593], [4.319, 3.337, 20.826], [9.408, 2.458, 20.434], [2.436, 3.218, 24.176], [0.791, 0.687, 20.933], [9.739, 8.958, 19.362], [2.445, 2.293, 20.435], [5.937, 4.684, 22.783], [5.937, 7.21, 22.589], [7.719, 10.117, 19.327], [7.684, 8.599, 20.772], [0.71, 3.252, 20.579], [5.856, 3.617, 18.846], [7.687, 0.552, 23.074], [0.686, 5.804, 23.071], [0.544, 6.879, 16.987], [7.664, 6.005, 20.848], [7.686, 1.925, 24.543], [0.688, 0.554, 23.074], [9.179, 3.836, 18.889], [7.688, 5.801, 23.072], [9.439, 7.209, 22.589], [5.936, 8.467, 24.171], [2.437, 9.938, 22.784], [3.773, 9.396, 17.399], [7.245, 5.079, 16.78], [9.812, 7.906, 13.394], [3.161, 7.416, 15.668], [10.496, 1.163, 10.65], [0.734, 9.49, 17.093], [2.762, 3.612, 18.827], [2.832, 0.015, 15.122], [9.447, 1.05, 18.98], [3.541, 6.401, 13.447], [7.673, 0.436, 14.98], [0.69, 4.336, 17.45], [5.935, 0.954, 19.044], [5.95, 7.747, 16.691], [5.944, 2.256, 20.456], [5.365, 3.888, 14.601], [5.79, 6.234, 18.909], [5.045, 1.199, 14.586], [7.072, 4.842, 14.958]]}, "structure_after_r2SCAN": {"cell_angstrom": [10.5, 10.5, 30.0], "elements": "Si O Si O O O O O O Si O O O O Si Si O Si O Si O O O O Si O Si Si O O Si O O Si Si Si O O O Si O Si O O O Si Si Si Si O O O O O O O O O O O Si Si O O Si O O Si O O O O Hf O O O O O O O O O O O Hf Hf Hf O Hf O O O O O Hf Hf O O Hf O Hf O O O Hf O O O O Hf Hf O O Hf O O O O Hf Hf O O Hf Hf O O Hf O O Hf O O O Hf Hf O O O Hf O Hf O Hf O O O Ba O O O O Ba O Ba Ba Ba O Ba Nb O O O Nb", "tags": "1110101011001010111000011000011000001001101011011110011011100010000111001111212221121112122211122121222212112221222121112112111221111221122122221111111111111111111", "positions_angstrom": [[6.278, 3.494, 11.305], [1.407, 1.39, 12.681], [4.083, 9.68, 11.927], [9.895, 1.526, 6.327], [7.878, 3.167, 14.564], [2.95, 8.216, 5.605], [3.469, 9.147, 13.256], [3.954, 6.67, 9.03], [9.676, 2.876, 12.575], [10.296, 1.401, 12.195], [7.539, 0.433, 5.558], [5.524, 9.154, 5.53], [1.256, 6.842, 11.965], [8.316, 4.594, 7.97], [6.776, 8.858, 10.893], [4.426, 3.384, 8.853], [6.053, 2.475, 12.521], [7.217, 4.467, 9.058], [2.18, 2.508, 10.458], [0.412, 2.685, 6.87], [1.203, 8.597, 7.516], [1.874, 0.763, 8.494], [1.94, 2.366, 6.454], [7.243, 5.923, 9.737], [7.885, 6.094, 11.19], [10.326, 4.081, 6.305], [7.068, 9.426, 6.0], [8.041, 10.284, 8.6], [0.317, 2.795, 8.499], [5.935, 8.152, 9.733], [4.88, 2.747, 13.687], [9.375, 7.399, 7.55], [2.1, 6.208, 7.099], [9.219, 7.242, 5.933], [4.06, 9.236, 6.259], [2.875, 1.327, 7.304], [3.419, 3.006, 12.891], [3.12, 4.274, 8.524], [8.546, 5.795, 5.608], [9.376, 3.607, 14.057], [5.775, 9.562, 11.96], [1.636, 7.568, 6.326], [7.668, 7.674, 11.612], [5.764, 4.244, 8.499], [7.426, 3.282, 10.175], [2.73, 1.924, 11.872], [8.265, 1.59, 6.435], [4.408, 8.204, 9.261], [0.445, 6.605, 10.629], [4.814, 3.341, 10.496], [7.688, 10.0, 10.155], [0.289, 7.352, 5.4], [3.415, 0.221, 6.26], [9.494, 5.886, 11.077], [3.63, 8.9, 10.51], [9.588, 9.929, 8.264], [8.956, 5.253, 13.936], [6.912, 4.938, 12.001], [9.526, 0.22, 12.911], [7.849, 1.303, 8.014], [10.303, 8.498, 8.314], [2.657, 5.803, 8.574], [1.372, 5.812, 9.56], [7.112, 9.356, 7.632], [8.732, 4.411, 6.426], [4.313, 8.902, 7.811], [8.168, 8.371, 5.399], [1.046, 1.779, 9.516], [3.774, 0.737, 11.595], [10.486, 7.996, 9.849], [4.19, 2.051, 7.95], [7.878, 3.098, 5.934], [3.666, 10.599, 18.608], [0.13, 3.306, 15.023], [0.055, 6.998, 20.25], [7.513, 10.157, 16.818], [0.097, 4.967, 23.977], [6.937, 3.915, 20.11], [3.599, 4.967, 23.978], [0.098, 10.216, 23.978], [8.85, 2.558, 21.968], [3.59, 1.389, 20.29], [2.229, 6.837, 18.147], [7.098, 10.215, 23.977], [1.875, 8.26, 16.696], [3.685, 5.298, 18.684], [5.345, 8.05, 19.83], [3.6, 10.215, 23.978], [1.913, 7.82, 19.903], [5.349, 10.533, 22.158], [5.347, 2.56, 21.968], [8.85, 10.532, 22.157], [5.406, 9.488, 18.357], [6.142, 6.658, 13.945], [9.002, 8.68, 16.649], [1.848, 9.065, 23.548], [3.595, 7.775, 23.915], [8.161, 8.517, 14.942], [8.85, 3.816, 23.55], [8.33, 7.137, 17.965], [3.599, 6.4, 22.448], [7.101, 4.966, 23.978], [7.101, 7.774, 23.918], [3.6, 2.526, 23.925], [8.705, 7.845, 19.858], [1.848, 5.284, 22.159], [3.578, 9.113, 20.0], [1.347, 9.287, 18.731], [8.85, 5.28, 22.155], [5.349, 3.815, 23.551], [8.85, 9.064, 23.549], [7.043, 1.467, 20.334], [0.099, 7.774, 23.922], [3.6, 1.153, 22.452], [1.843, 7.811, 21.964], [3.599, 6.572, 20.334], [0.1, 2.525, 23.924], [1.921, 1.412, 18.165], [6.996, 5.395, 18.404], [0.109, 10.912, 18.396], [1.851, 2.563, 21.97], [3.739, 3.892, 20.203], [8.88, 2.949, 19.812], [1.849, 3.817, 23.552], [0.229, 1.284, 20.286], [9.165, 9.487, 18.792], [1.887, 2.799, 19.77], [5.35, 5.283, 22.16], [5.35, 7.808, 21.966], [7.154, 10.637, 18.709], [7.087, 9.132, 20.132], [0.178, 3.819, 19.854], [5.317, 4.13, 18.264], [7.1, 1.15, 22.45], [0.098, 6.402, 22.448], [0.118, 7.531, 16.092], [7.085, 6.571, 20.231], [7.099, 2.524, 23.92], [0.1, 1.153, 22.451], [8.591, 4.28, 18.302], [7.101, 6.4, 22.448], [8.852, 7.808, 21.966], [5.349, 9.065, 23.548], [1.85, 10.536, 22.161], [3.177, 9.847, 16.771], [6.945, 5.492, 16.315], [10.024, 8.163, 13.357], [3.005, 7.198, 15.555], [10.454, 1.195, 10.556], [0.137, 10.107, 16.478], [2.282, 4.05, 18.117], [2.121, 1.398, 15.359], [8.86, 1.535, 18.376], [3.468, 6.352, 13.263], [7.362, 0.6, 14.366], [0.116, 5.018, 17.071], [5.354, 1.477, 18.436], [5.4, 8.322, 15.901], [5.392, 2.814, 19.84], [5.226, 4.206, 14.284], [5.236, 6.746, 18.264], [4.768, 1.52, 14.656], [6.976, 5.161, 14.518]]}, "run_times": ["melt and quench of 2 cells with the learned potential PET-MAD, 64 runs (163 atoms): 2,901 to 10,385 s each on 4 vCPUs (AMD EPYC, Intel Xeon).", "r²SCAN relaxation, 127 runs (163 atoms): 127 to 1,508 s each on 16 vCPUs (AMD EPYC, Intel Xeon).", "HSE06 single point, 4 runs (163 atoms): 476 to 915 s each on 16 vCPUs (AMD EPYC, Intel Xeon)."]}